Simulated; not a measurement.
{"formula": "BaSr2MgSi2O8", "space_group": "P-3m1", "property": "point defect", "of": {"defect": "F on O's site", "site": ["O", "2d", "1/3", "2/3", 0.9988]}, "method": {"name": "HSE06 supercell at one k-point, with the atoms held where r²SCAN left them after a search in PBEsol, and corrected for its size", "program": "VASP 6.6.1, with our DFT code for the band gap and the permittivities, and pydefect 0.10.1 for the correction", "known_error": "Twenty donors' levels were 0.13 eV from measured ones on average, but the eight deeper than 0.1 eV were 0.3 off and the worst 1.2."}, "notes": ["Only the nearest neighbours are listed, so longer bonds may be left out.", "The remaining notes are on the crystal's structure and ground state.", "The gap in r²SCAN is typically 20 to 30% too narrow, by our tests."], "caution": "Some of these results are doubtful; see the notes after them.", "values": {"host_band_gap_eV": 6.66, "stable_charges": [1, -1], "transition_levels": [{"charges": "+1/-1", "above_valence_band_eV": 5.23, "below_conduction_band_eV": 1.43}]}, "structure": {"cell": {"a": 5.495, "c": 7.02}, "sites": [["Ba", "1a", 0, 0, 0], ["Sr", "2d", "1/3", "2/3", 0.3381], ["Mg", "1b", 0, 0, 0.5], ["Si", "2d", "1/3", "2/3", 0.7706], ["O", "2d", "1/3", "2/3", 0.9988], ["O", "6i", 0.1751, 0.8249, 0.6771]], "relaxed_in": "r²SCAN", "starting_structure": "a calculated one from the Materials Project"}, "ground_state": {"method": "r²SCAN", "program": "our DFT code", "energy_above_hull_meV_per_atom": 0, "magnetic_order": "none"}, "notes_on_the_results": {"notes": ["Charges from +1 to −1 were calculated, in a supercell of 84 atoms whose images lie 9.5 Å apart. There, at one mean-value k-point, away from Γ, VASP relaxed ten defect structures with PBEsol, and then, with r²SCAN, the best at each charge that the defect held. A relaxation stops, often at its first step in the second functional, once it is predicted to gain under 4 meV more in the first or 8 meV in the second, and that gain is counted. One that runs out of steps may have up to 50 meV left. The size correction (after Kumagai and Oba) uses a static permittivity of 9.8 to 18.4 by axis. Of two sites it is on the one that is lowest at a charge of +1, by 0.41 eV in PBEsol. Its other charges were started only there, and on another site its levels may differ.", "VASP then ran HSE06 on three of the defect's structures and on the perfect cell, with the atoms held. Those are the states that were stable in r²SCAN or might become so, and the hybrid hasn't tested any other charge. The valence-band top is the perfect cell's highest level, moved by r²SCAN's step from its k-point to the true top, and the gap of 6.7 eV is HSE06's by our DFT code.", "As the Fermi level rises through the gap, the defect's charge goes from +1 to −1. (+1/−1) lies 5.23 eV above the valence-band top and 1.43 eV below the conduction-band bottom. It takes more than one electron at once (negative U), and there the charge 0 lies 0.63 eV higher.", "Counting from the valence-band top, the study from r²SCAN's energies, in the same gap, has (+1/−1) at 5.21 eV.", "At a charge of +1, it has 1 Si at 1.66 Å and 1 Sr at 2.52 Å, where O had 1 Si at 1.60 Å and 1 Sr at 2.38 Å. At a charge of −1, it has 2 Si at 2.08 to 2.62 Å, 1 Sr at 2.31 Å, 3 O at 2.35 to 2.52 Å and 2 Ba at 2.77 to 2.95 Å, where O had 1 Si at 1.60 Å and 1 Sr at 2.38 Å, and lies 1.5 Å off the site.", "HSE06 often makes so wide a gap too narrow, by a few tenths of an eV or, in the widest, by over 2 eV, so levels may lie further from one edge or both than is given, and one just inside the true gap may be missed."]}, "run_times": {"this_property": ["Our DFT code, r²SCAN single point (14 atoms, 72 k-points): 6 s on 4 vCPUs (AMD EPYC).", "Our DFT code, HSE06 single point (14 atoms, 36 k-points): 16 s on 16 vCPUs (AMD EPYC).", "Our DFT code, r²SCAN single point with band energies (14 atoms, 108 k-points, bands at 4 k-points): 10 s on 4 vCPUs (AMD EPYC).", "Our DFT code, r²SCAN DFPT Γ-point phonons, permittivity and Born charges with their ground state (14 atoms, 72 k-points, further k-points of its own for the field's response): 21 s on 16 vCPUs (AMD EPYC).", "pydefect, finite-size charge corrections, 11 runs: 2 to 3 s each on 4 vCPUs, summing to 23 s.", "Its runs, timed or not, include those on the perfect crystal, and the semilocal search for the defect's structures."]}}